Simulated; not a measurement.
{"formula": "La8BiSb5", "space_group": "I-4", "property": "Bader charges", "method": {"name": "r²SCAN+rVV10, with Bader's analysis of the density", "program": "our DFT code", "known_error": "In our tests on over 100 crystals, our DFT code's and VASP's mean charges of an element differed by 0.01 e in the median, and by about 0.3 e at most, in perchlorates, where our DFT code's match a calculation with all the electrons."}, "notes": ["A Bader charge is not an oxidation state: in a salt it's usually smaller, and in an alloy it also counts how the atoms share the space.", "Our own script averages the atoms' charges, and gives any maximum of the density on a bond between two like atoms of a non-metal or metalloid to those atoms.", "Electrons between the atoms, as in an electride, count as an atom's unless the density has a maximum there.", "The values leave out spin–orbit coupling."], "caution": "The crystal's structure or ground state is in some doubt; see the notes after the results.", "values": {"mean_charges_e": {"La": 1.31, "Bi": -1.65, "Sb": -1.77}, "mean_basin_volumes_Å3": {"La": 25.8, "Bi": 43.0, "Sb": 41.5}}, "structure": {"cell": {"a": 9.709, "c": 9.69}, "sites": [["La", "8g", 0.0696, 0.326, 0.9439], ["La", "8g", 0.0719, 0.1809, 0.3059], ["Bi", "2a", 0, 0, 0], ["Sb", "2c", 0, 0.5, 0.25], ["Sb", "8g", 0.1268, 0.248, 0.6257]], "relaxed_in": "r²SCAN+rVV10", "starting_structure": "a calculated one from the Alexandria database"}, "ground_state": {"method": "r²SCAN+rVV10", "program": "our DFT code", "energy_above_hull_meV_per_atom": 5, "magnetic_order": "ferromagnetic", "kind_of_order_is_decided_in_this_method": false}, "notes_on_the_results": {"notes": ["The remaining notes are on the crystal's structure and ground state.", "The magnetic order is undecided, since the lowest states are too close to rank with confidence. DFT often gives a metal weak moments that the real one lacks, so this one's may not be real."]}, "run_times": {"this_property": ["Our DFT code, r²SCAN+rVV10 single point with Bader charges (14 atoms, 192 k-points, spin-polarised): 2.6 min on 16 vCPUs (Intel Xeon)."]}}